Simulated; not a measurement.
{"formula": "Fe2B2O5", "space_group": "P-1", "property": "the band gap as a Kohn–Sham gap plus an explicit derivative discontinuity", "method": {"name": "the GLLB-SC potential, starting from the crystal as relaxed in r²SCAN+U (U = 2.5 eV on Fe)", "program": "GPAW 26.7.0", "in_general": "Kuisma and colleagues' potential (2010) models exact exchange, and jumps when an electron is added. It runs self-consistently on the ground state's structure, in any antiferromagnetic order, without spin–orbit coupling. Against measured gaps (Tran and Blaha's list, 2017), at measured cells, ours err by 0.35 eV without bias for 29 common s–p semiconductors. They average 0.8 eV too high for 19 wide-gap insulators, and 0.9 too low for four copper(I) compounds. GPAW gives the levels and the discontinuity, and our own scripts find the band edges. Any check in JDFTx uses pseudopotentials from an atomic solver of our own, since it can't read GPAW's files."}, "structure": {"cell": {"a": 3.265, "b": 6.134, "c": 9.395, "alpha": 104.11, "beta": 90.67, "gamma": 91.83}, "sites": [["Fe", "2i", 0.2373, 0.3636, 0.101], ["Fe", "2i", 0.2652, 0.7908, 0.6373], ["B", "2i", 0.3038, 0.3204, 0.6454], ["B", "2i", 0.3349, 0.8748, 0.1692], ["O", "2i", 0.2139, 0.0866, 0.1792], ["O", "2i", 0.2355, 0.2728, 0.4994], ["O", "2i", 0.2556, 0.5255, 0.7387], ["O", "2i", 0.262, 0.6904, 0.0571], ["O", "2i", 0.4408, 0.1419, 0.7032]], "relaxed_in": "r²SCAN+U (U = 2.5 eV on Fe)", "starting_structure": "a calculated one from the Materials Project"}, "values": {"band_gap_in_GLLB-SC_in_eV": null, "excess_of_the_least_direct_gap_over_the_band_gap_in_GLLB-SC_in_eV": null}, "notes_on_the_results": {"notes": ["Band gap in GLLB-SC, by GPAW, on the structure and in the magnetic order that r²SCAN+U gave: not settled, since the electrons did not reach self-consistency."]}, "run_times": {"this_calculation": ["GPAW, GLLB-SC ground state and band-edge search, with its SCF unconverged (36 atoms, 32 k-points, spin-polarised): 55 min on 16 vCPUs (AMD EPYC)."]}}